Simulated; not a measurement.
{"formula": "C12H9FN2O", "space_group": "Cc", "property": "relaxed structure and formation energy", "method": {"name": "r²SCAN+rVV10", "program": "dft", "known_error": "On molecular and organic crystals with hydrogen in our tests, none with a Hubbard U, it put 14 formation energies 0.1 eV per atom below their measured enthalpies, and made volumes 5% too small, on average. Its competing phases and elements may have used any of our builds. Put on one zero, their energies agreed within 0.13 meV per atom in nine of ten, but about one magnetic run in fifty ended in another state."}, "notes": ["The hull is built from a list of measured and predicted phases of these elements, in the same method. Most of those were relaxed by a learned potential and then loosely by DFT, which in a few left the potential's cell as it was.", "The formation energy leaves out zero-point energy, which matters with so much hydrogen, and in our tests those of compounds rich in N–H bonds lay 0.06 to 0.19 eV per atom below their measured enthalpies.", "The cohesive energy is relative to free atoms, and not to free molecules.", "An organic compound can lie far above the hull and still keep, since its bonds change only over high barriers.", "The groups are judged by their atoms' distances, and leave out bonds to metals.", "A label such as C1 counts that element's sites, in the structure's order.", "The formation energy is relative to graphite, H₂ molecules, O₂ molecules, N₂ molecules and F₂ molecules.", "Our list of phases has no other structure of this formula, so none was compared.", "In a crystal of molecules, the gap in r²SCAN+rVV10 was typically 35 to 45% narrower than by G₀W₀ in our tests."], "structure": {"cell": {"a": 10.983, "b": 12.816, "c": 7.594, "beta": 114.07}, "sites": [["C", "4a", 0, 0.0035, 0], ["C", "4a", 0.0298, 0.197, 0.3832], ["C", "4a", 0.0408, 0.2387, 0.8289], ["C", "4a", 0.0548, 0.4201, 0.0217], ["C", "4a", 0.127, 0.0338, 0.532], ["C", "4a", 0.1423, 0.338, 0.1004], ["C", "4a", 0.1417, 0.1346, 0.473], ["C", "4a", 0.3568, 0.0039, 0.2551], ["C", "4a", 0.3916, 0.4392, 0.9078], ["C", "4a", 0.4023, 0.3392, 0.8475], ["C", "4a", 0.4485, 0.1837, 0.238], ["C", "4a", 0.4537, 0.0916, 0.3381], ["H", "4a", 0.039, 0.1658, 0.7555], ["H", "4a", 0.0401, 0.2761, 0.3419], ["H", "4a", 0.0644, 0.4921, 0.1006], ["H", "4a", 0.2215, 0.3444, 0.244], ["H", "4a", 0.2134, 0.1124, 0.1023], ["H", "4a", 0.2401, 0.1634, 0.4988], ["H", "4a", 0.3151, 0.2903, 0.7799], ["H", "4a", 0.3763, 0.1948, 0.0915], ["H", "4a", 0.4866, 0.4201, 0.5504], ["O", "4a", 0.387, 0.0862, 0.8093], ["N", "4a", 0.135, 0.2478, 0.0081], ["N", "4a", 0.2353, 0.0338, 0.1213], ["F", "4a", 0.2698, 0.4759, 0.8803]], "relaxed_in": "r²SCAN+rVV10", "before_relaxation": {"source": "a measured one from the Crystallography Open Database", "space_group": "Cc", "cell": {"a": 11.072, "b": 12.866, "c": 7.96, "beta": 114.44}, "sites": [["C", "4a", 0, 0.0021, 0], ["C", "4a", 0.0305, 0.1952, 0.3877], ["C", "4a", 0.0425, 0.2413, 0.8273], ["C", "4a", 0.0483, 0.4185, 0.015], ["C", "4a", 0.1261, 0.0339, 0.5336], ["C", "4a", 0.1357, 0.3373, 0.0906], ["C", "4a", 0.1414, 0.1342, 0.4771], ["C", "4a", 0.3543, 0.0048, 0.2558], ["C", "4a", 0.3928, 0.4391, 0.9081], ["C", "4a", 0.404, 0.3399, 0.8516], ["C", "4a", 0.4509, 0.1817, 0.2394], ["C", "4a", 0.4516, 0.0909, 0.336], ["H", "4a", 0.0409, 0.1799, 0.76], ["H", "4a", 0.0414, 0.2633, 0.3499], ["H", "4a", 0.0543, 0.4798, 0.0844], ["H", "4a", 0.2013, 0.3449, 0.2132], ["H", "4a", 0.2157, 0.1, 0.0974], ["H", "4a", 0.2272, 0.16, 0.5], ["H", "4a", 0.3283, 0.2973, 0.7905], ["H", "4a", 0.3883, 0.1905, 0.1152], ["H", "4a", 0.4881, 0.4306, 0.5401], ["O", "4a", 0.382, 0.0849, 0.8101], ["N", "4a", 0.1337, 0.2484, 0.0018], ["N", "4a", 0.2349, 0.0334, 0.123], ["F", "4a", 0.2701, 0.4758, 0.8768]]}}, "values": {"formation_energy_eV_per_atom": -0.163, "energy_above_hull_meV_per_atom": 257, "cohesive_energy_eV_per_atom": 5.24, "band_gap_eV": 3.13, "gap_is_direct": false, "least_direct_gap_eV": 3.14, "density_g_per_cm3": 1.47, "volume_Å3_per_atom": 9.76, "magnetic_order": "none", "covalent_groups_of_non_metals_per_formula_unit": {"C12H9FN2O": 1}, "dimensions_of_bonding": 0, "is_polar": true, "nearest_neighbours_Å": {"H–N": 1.03, "C–H": 1.08, "C–O": 1.23, "C–N": 1.34, "C–F": 1.35, "C–C": 1.38}, "neighbours": {"C1, C2, C4, C7, C10 and C11": "1 H at 1.08 Å and 2 C at 1.38 to 1.40 Å (C–C–C 117 to 121°)", "C3 and C6": "1 H at 1.09 Å, 1 N at 1.34 Å and 1 C at 1.39 Å (N–C–C 123°)", "C5": "2 C at 1.40 Å and 1 N at 1.40 Å", "C8": "1 O at 1.23 Å, 1 N at 1.36 Å and 1 C at 1.50 Å", "C9": "1 F at 1.35 Å and 2 C at 1.38 Å", "C12": "3 C (2 at 1.39 and 1 at 1.50 Å)", "H1, H2, H3, H4, H6, H7, H8 and H9": "1 C at 1.08 to 1.09 Å", "H5": "1 N at 1.03 Å, facing 1 N at 1.94 Å (N–H···N 165°)", "O": "1 C at 1.23 Å", "N1": "2 C at 1.34 Å (118° apart)", "N2": "1 H at 1.03 Å and 2 C at 1.36 and 1.40 Å (C–N–C 125°)", "F": "1 C at 1.35 Å"}, "lowest_mixture_of_other_formulas": [{"formula": "C", "share_of_atoms": 0.48}, {"formula": "NH3·H2O", "space_group": "Pbca", "share_of_atoms": 0.28, "formation_energy_eV_per_atom": -0.675}, {"formula": "NH4F", "space_group": "P-43m", "share_of_atoms": 0.24, "formation_energy_eV_per_atom": -0.962, "structure_is_from": "our own calculations"}], "energy_above_that_mixture_meV_per_atom": 257}, "measured": ["Measured at 150 K: a = 11.072 Å, b = 12.866 Å, c = 7.960 Å and β = 114.44° (Mocilac et al., CrystEngComm, 2011; COD 7210458). The relaxed volume is 5.5% smaller. In the measured cell, the relaxed fractional coordinates put every atom but H within 0.08 Å of its measured place, and every H within 0.25 Å. A measured place of H is often rough, above all where it was found with X-rays, which hardly see H and put it too near the atom that it is bonded to."], "notes_on_the_results": {"notes": ["DFT reaches this structure both by itself and after a learned potential has taken the relaxation's first steps. No distortion of lower symmetry was looked for, except any that an order of spins or orbitals brings, so the crystal may be unstable against one.", "Its volume ends 5% smaller than in the measured structure from which it began. The calculation leaves out thermal and zero-point expansion.", "The strongest bonds, judged by their lengths, form separate C₁₂H₉ON₂F groups, and the shortest contact between those is H–N at 1.94 Å. Between atoms other than H it is N–N at 2.95 Å.", "The NH₄F in the mixture lies 11 meV per atom below a measured form, which is in space group P6_3mc (COD 2107259).", "No moments survive from a start with parallel spins.", "The band gap is indirect, from the zone-boundary point k = (0.5, 0.5, 0) to a point near k = (0.33, 0, 0.27). The least direct gap lies at the zone-boundary point k = (0.5, 0.5, 0). Here k is in the reciprocal axes of the conventional cell."]}, "run_times": {"relaxation_and_ground_state": ["The learned potential PET-MAD, first guess at the structure, which DFT may not use (50 atoms): 25 s on 4 vCPUs (Intel Xeon).", "r²SCAN+rVV10 single point, 2 runs (50 atoms, 24 k-points, spin-polarised): 22 to 24 s each on 16 vCPUs (Intel Xeon).", "r²SCAN+rVV10 relaxation, 4 runs (50 atoms): from 14 s (3×3×3 k-mesh, 2 steps) to 43 s (24 k-points, 15 steps) on 16 vCPUs (Intel Xeon), summing to 1.8 min.", "r²SCAN+rVV10 single point with band energies, 2 runs (50 atoms, 3×3×3 k-mesh): 23 s (bands at 48 k-points) and 47 s (bands at 68 k-points) on 16 vCPUs (Intel Xeon).", "Together these used 61 vCPU-minutes."]}}